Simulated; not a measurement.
{"formula": "Ca3MgIn", "space_group": "Cmcm", "property": "surface energy and work function", "of": {"face": "(0 0 1)", "termination": "Ca3MgIn, with Ca3MgIn at 2.75 Å beneath it as cut"}, "method": {"name": "r²SCAN on a slab", "program": "dft", "known_error": "In our r²SCAN tests, work functions were 0.2 eV too low on average and up to 0.7 (37 faces of 16 crystals), and five elements' mean surface energies within 21% of measurement; compounds' are untested."}, "notes": ["The surface stress is rough: in our test on one face of a metal, it went from 0.8 to 1.9 N/m with the mesh and the thickness.", "The slab is bare and stoichiometric. A learned potential (PET-OMat) chose its cut and starting positions, from which r²SCAN relaxed it. A reconstruction may have been missed, and no other thickness was tried."], "structure": {"cell": {"a": 5.508, "b": 20.999, "c": 5.508}, "sites": [["Ca", "4c", 0, 0.0682, 0.25], ["Ca", "4c", 0, 0.2499, 0.25], ["Ca", "4c", 0, 0.4324, 0.25], ["Mg", "4c", 0, 0.6576, 0.25], ["In", "4c", 0, 0.8418, 0.25]], "relaxed_in": "r²SCAN", "starting_structure": "a calculated one from the Alexandria database", "slab": {"atoms": 30, "thickness_A": 16.5, "surface_cell": {"a": 5.51, "b": 10.85, "gamma": 104.7}}}, "values": {"surface_energy_J_per_m2": 0.62, "work_function_eV": 3.12, "tensile_surface_stress_averaged_over_directions_N_per_m": 0.5, "outer_atoms_move_out_from_slab_middle_A": {"Ca": {"least": -0.08, "greatest": 0.11}, "Mg": -0.03, "In": -0.17}}, "ground_state": {"method": "r²SCAN", "program": "dft", "energy_above_hull_meV_per_atom": 47, "magnetic_order": "none"}, "notes_on_the_results": {"notes": ["The cut breaks 13.8 Ca–Ca (3.89 to 3.97 Å), 6.9 Ca–In (3.34 to 3.36 Å) and 6.9 Ca–Mg (3.34 to 3.37 Å) bonds per nm², for the two new faces together."]}, "run_times": {"this_property": ["The learned potential PET-OMat, first guess at the structure, which DFT may not use (10 atoms): 8 s on 4 vCPUs (AMD EPYC).", "The learned potential PET-OMat, screening and relaxations of candidate slabs, 3 runs (at most 112 atoms): from 21 s (1 face) to 3.6 min (14 faces) on 16 vCPUs (AMD EPYC), summing to 4.8 min.", "r²SCAN relaxation in a fixed cell, 4 runs (cell with vacuum): from 16 s (10 atoms, 49 k-points, 3 steps) to 92 s (30 atoms, 28 k-points, 4 steps) on 16 vCPUs (Intel Xeon), summing to 4.3 min.", "r²SCAN single point (10 atoms, 100 k-points, cell with vacuum): 54 s on 4 vCPUs (Intel Xeon).", "r²SCAN single point, 6 runs: from 23 s (10 atoms, 600 k-points) to 97 s (30 atoms, 50 k-points, cell with vacuum) on 16 vCPUs, summing to 4.9 min.", "Together these used 3.8 vCPU-hours.", "These runs were for 4 cuts of its faces together."]}}